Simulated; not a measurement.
{"property": "capture of carriers at a defect's level", "host": "4H-SiC", "formula": "SiC", "space_group": "P6_3mc", "defect": "Be on a site of C", "symbol": "Be_C", "level": "(+2/+1)", "lies_on": "the quasi-cubic site of C", "method": "Every value is calculated by DFT, and not measured, in our plane-wave PAW DFT code. Each is under its method's name: the screened hybrid HSE06; DD-r²SCAN, which is r²SCAN with a share of 1/ε∞ = 0.151 of unscreened exact exchange; the middle-range hybrid HISS; or plain r²SCAN, whose gap is too narrow. The cell has 160 sites, on r²SCAN's lattice, with a shifted 2×2×2 k-mesh and smooth cutoffs centred on 390 eV (HSE06, DD-r²SCAN, HISS and r²SCAN). Each charge's start came from a search of many sites, shapes and spins in r²SCAN and HSE06. HSE06 relaxed those starts. To find two states that a downhill path joins, one charge's structure is then given the other charge and relaxed. Each method relaxed both states at those spins, and followed each along the line through the minima, with closed shells kept unpolarised. Lower electronic states were searched for at both minima's structures, and not at the other points. The points take a looser SCF tolerance than the default, which moved a test's energy by under 0.2 meV. Where the carrier leaves its orbital on the defect, the difference of the two curves is extended as a straight line. Levels have Kumagai and Oba's correction (Phys. Rev. B 89, 195205), and count from that method's own band edges. The ions beyond the cell are added, as a second vibration that a point charge displaces, to the relaxation energies, Huang–Rhys factors, light, barriers and cross-sections. Cross-sections follow Alkauskas, Yan and Van de Walle (Phys. Rev. B 90, 075202), on each method's anharmonic curves. All take HSE06's electron–phonon coupling with the bands within 26 meV of the edge, uncorrected for the cell's charge, and a point charge's Sommerfeld factor at HSE06's harmonic mean mass. That analysis is by our own code. There is no spin–orbit coupling, dispersion term, vibrational entropy or narrowing of the gap by vibrations.", "lab_check": {"result": "This kind missed most of the marks that were set before it was compared with measurements. Only its levels passed. The figures are HSE06's, mostly for Si, Ge and GaN, and no gate oxide or silicon nitride was checked.", "levels": "Passed in HSE06 and DD-r²SCAN, and missed in the other two. 55 of 57 were found, and missed by 0.13 eV on average (10% of the gap), and by up to 0.67. DD-r²SCAN's missed by 0.13, HISS's by 0.18 and r²SCAN's by 0.28. Differences within a host missed by 0.14 eV, which is 90% of their mean size, though those over 0.2 eV had the right sign in 93% of pairs. The only three in oxides (Ga₂O₃ and ZnO) were all about 0.4 eV too shallow (34 to 71% of their depth). HSE06's gaps of GaN and AlN are 8% too narrow, and the other hybrids' 5 to 16% too wide. Oxides' gaps may be further off.", "relaxation_energies": "Missed. 20 were too large by 0.17 eV on average (53% of the measured mean), as an offset and not a factor, and the other hybrids' were larger still. In GaN about 0.07 eV of that comes from how the measured ones are defined. Changes within a host were good to 28%, and those over 0.1 eV had the right sign in 96% of pairs. Ten phonon energies were 37% too low, largely as they leave out the ions beyond the cell.", "light": "Missed. All 16 energies were too low, by 0.45 eV on average (17%; DD-r²SCAN's missed by 12% and HISS's by 11%) and by up to 1.3 in ZnO, though changes over 0.2 eV within a host all had the right sign. Ten widths in GaN were within 11% on average, but their order was unreliable.", "cross_sections": "Missed badly. 30 of 44 got a value. The 16 that release under three times their relaxation energy were off by a median factor of 10, and by up to 10⁵. The other 14 were off by a median factor of about 6,000, and by up to 10¹⁰ or more, nearly all too low, as were all 7 at attractive centres.", "barriers": "Missed. The cross-sections' own had a value for only 11, which missed by 0.02 eV on average, or as much as their size. Of the 16 classical barriers on the curves, 8 were under 0.1 eV, and the rest were 0.12 to 2.3 eV. So a high barrier or a small cross-section here doesn't show that the real capture is slow."}, "known_error": "A random sample, of 69 levels of 25 defects, was repeated in HSE06 in a cell about twice as large, at one k-point. In gaps over 2 eV the levels moved by 0.3% of the gap on average, the relaxation energies by 1.5% of their mean and the barriers by 5% of theirs. In narrower gaps those were 1.3%, 7% and 27%, the last mostly in a few cases. Cross-sections typically moved under twofold, but at worst by over 10⁵ (in Ge). By the later, fuller set of those repeats, about one in nine distances between the minima, and one in seven Huang–Rhys factors, moved by 10% or more. Searching 26 crossings in all coordinates changed their barriers by about 20% of their mean, and lowered 5 by over 0.1 eV. In a small cell, VASP's HSE06 repeated 172 sums of the two relaxation energies to 0.3% of their mean in the wider gaps, and to 0.5% in the narrower. In one more it ended in another electronic state, and was 55% higher. A barrier that rests on an extended curve is rough. Searching 47 defects again, with three times the random moves, found a state that was over 0.1 eV lower at 5 of their 154 stable charges (3%), all in oxides.", "definitions": "Q is the mass-weighted distance along the straight line from the higher charge's minimum (x = 0) to the lower's (x = 1). A charge's relaxation energy is its energy at the other's structure above its own minimum. Its phonon energy is from the cell's curvature along Q about that minimum, and its Huang–Rhys factor counts the phonons in its relaxation. A barrier on the curves is the least classical energy at which the two states meet, with the carrier at its band's edge. Tunnelling or a crossing off the line can make a real activation energy far lower, and a repulsive centre's field adds to it. Marcus's is (released − λ)²/4λ, for the mean relaxation energy λ, where the two are within twofold. A capture is inverted if it releases more than the final charge's relaxation energy. Light's energies are vertical ones, between the level and that band's edge. They're given where they lie in the gap and both charges keep the carrier on the defect, and don't show that it glows. A width is at half height, for a Gaussian. It takes one vibration along the line for all those in the cell, and so is narrower than they would give wherever soft and stiff ones both take part. A cross-section is for direct capture by many phonons alone, into one final structure, and is the coefficient over √(3kT/m), with the density-of-states mass. It leaves out capture through excited or hydrogen-like states, other vibrations, Auger capture and light, so a real one can be far larger. The carrier is taken to be in its band, though many oxides trap holes by themselves. A host's atom between the sites, with an empty site beside it, has sometimes just swung aside by about 1 Å, with its bonds whole. A small v is a vacancy.", "notes_with_values_in_HSE06_unless_they_name_another_method": ["Some of these results are doubtful; see the notes after them."], "band_gap_eV": {"HSE06": 3.14, "DD-r²SCAN": 3.5, "HISS": 3.68, "r²SCAN": 2.61}, "level_above_valence_band_eV": {"HSE06": 0.89, "DD-r²SCAN": 0.92, "HISS": 1.01, "r²SCAN": 0.41}, "distance_between_the_minima_u½Å": {"HSE06": 6.08, "DD-r²SCAN": 6.01, "HISS": 6.0, "r²SCAN": 6.03}, "longest_move_of_an_atom_Å": {"HSE06": 1.82, "DD-r²SCAN": 1.81, "HISS": 1.8, "r²SCAN": 1.81}, "part_of_each_relaxation_energy_from_ions_beyond_the_cell_eV": 0.09, "states": [{"charge": 2, "net_spin_μB": 2, "structure_in_HSE06": "One Be lies between the sites, with 3 C at 1.83 to 1.87 Å and 6 Si at 2.24 to 2.33 Å. A 4-fold site of C is empty, 1.83 Å from the Be.", "relaxation_energy_eV": {"HSE06": 1.09, "DD-r²SCAN": 1.02, "HISS": 1.11, "r²SCAN": 0.8}, "phonon_energy_meV": {"HSE06": 51, "DD-r²SCAN": 51, "HISS": 51, "r²SCAN": 51}, "Huang_Rhys_factor": {"HSE06": 20.0, "DD-r²SCAN": 19.0, "HISS": 21.0, "r²SCAN": 15.0}}, {"charge": 1, "net_spin_μB": 3, "structure_in_HSE06": "One Be lies on a 4-fold site of C, with 4 Si at 2.10 to 2.11 Å.", "relaxation_energy_eV": {"HSE06": 1.15, "DD-r²SCAN": 1.2, "HISS": 1.4, "r²SCAN": 1.15}, "phonon_energy_meV": {"HSE06": 75, "DD-r²SCAN": 76, "HISS": 76, "r²SCAN": 76}, "Huang_Rhys_factor": {"HSE06": 15.0, "DD-r²SCAN": 15.0, "HISS": 18.0, "r²SCAN": 15.0}}], "electron_capture": {"reaction": "Be_C(+2) + e⁻ → Be_C(+1)", "centre": "attractive", "energy_released_eV": {"HSE06": 2.25, "DD-r²SCAN": 2.58, "HISS": 2.67, "r²SCAN": 2.19}, "barrier_on_the_curves_eV": {"DD-r²SCAN": "not found, as too few points count", "HISS": "not found, as too few points count"}, "Marcus's_barrier_eV": {"HSE06": 0.28, "DD-r²SCAN": 0.49, "HISS": 0.4, "r²SCAN": 0.38}, "emitted_light_eV": {"HSE06": 1.1, "DD-r²SCAN": 1.38, "HISS": 1.28, "r²SCAN": 1.04}, "its_width_at_0_K_eV": {"HSE06": 0.29, "DD-r²SCAN": 0.29, "HISS": 0.3, "r²SCAN": 0.29}, "doubts_on_the_cross_section": "An attractive centre often captures much faster through its hydrogen-like states.", "direct_multiphonon_cross_section_at_300_K_cm²": {"HSE06": 1.9e-21, "r²SCAN": 4.7e-21}, "in_HSE06": {"coupling_eV_per_u½Å": 0.036, "coupling_taken_at": "Be_C(+2)", "Sommerfeld_factor_at_300_K": 19.0, "coefficient_at_300_K_cm³_per_s": 3.6e-14, "cross_section_cm²": {"150 K": 2.5e-21, "450 K": 2.5e-21}, "its_activation_energy_near_300_K_eV": 0.01}}, "hole_capture": {"reaction": "Be_C(+1) + h⁺ → Be_C(+2)", "centre": "repulsive", "energy_released_eV": {"HSE06": 0.89, "DD-r²SCAN": 0.92, "HISS": 1.01, "r²SCAN": 0.41}, "barrier_on_the_curves_eV": {"HSE06": 0.07, "DD-r²SCAN": 0.02, "HISS": 0.02}, "Marcus's_barrier_eV": {"HSE06": 0.01, "DD-r²SCAN": 0.01, "HISS": 0.01, "r²SCAN": 0.08}, "absorbed_light_that_frees_the_carrier_eV": {"HSE06": 2.04, "DD-r²SCAN": 2.12, "HISS": 2.4, "r²SCAN": 1.57}, "direct_multiphonon_cross_section_at_300_K_cm²": {"HSE06": 9.1e-18, "DD-r²SCAN": 5.6e-17, "HISS": 1.9e-16, "r²SCAN": 1.9e-21}, "its_range_among_the_hybrids_in_decades": 1.3, "in_HSE06": {"coupling_eV_per_u½Å": 0.015, "coupling_taken_at": "Be_C(+2)", "Sommerfeld_factor_at_300_K": 0.0028, "coefficient_at_300_K_cm³_per_s": 8.3e-11, "cross_section_cm²": {"150 K": 1.2e-18, "450 K": 3.2e-17}, "its_activation_energy_near_300_K_eV": 0.08}}, "agreement_between_methods": {"the_level_lies": {"in the gap's lower half": "HSE06, DD-r²SCAN, HISS and r²SCAN"}, "the_lower_barrier_on_the_curves_is": {"the hole's": "HSE06 and r²SCAN"}, "the_electron's_capture_is": {"inverted": "HSE06, DD-r²SCAN, HISS and r²SCAN"}, "the_hole's_capture_is": {"not inverted": "HSE06, DD-r²SCAN, HISS and r²SCAN"}, "range_of_λ_among_the_hybrids_as_percent_of_its_mean": 13}, "atoms_in_HSE06": {"orbital_that_takes_the_carrier": "By Löwdin's projections at x = 0.5 and one k-point, which can make like atoms differ, it has 47% on Si2 (mostly p) and 5% on C1 (mostly p), and 6% on the half of the atoms that is furthest from the defect.", "bonds_and_near_distances_that_change_most_Å_from_+2_to_+1": ["Si2–Be1 3.772 → 2.103", "Si5–Be1 2.293 → 3.604", "Si6–Be1 2.330 → 3.632", "C1–Be1 1.829 → 3.122", "Si7–Be1 2.331 → 3.604", "C3–Be1 1.867 → 3.122"], "columns": "atom | place at x = 0, in Å from the defect's middle | move to x = 1, in Å | moments at x = 0 and 1, in μB | Bader charges likewise", "nearest_atoms": ["Be1 | 0.76 0.41 -0.32 | -1.51 -0.81 0.60 | 0.12 0.56 | 1.56 1.28", "Si1 | -0.90 1.27 0.99 | 0.15 0.29 0.03 | 0.15 0.29 | 2.17 1.87", "C1 | 0.75 2.13 0.29 | 0.06 0.17 0.03 | 0.01 0.06 | -2.96 -2.83", "C2 | 0.82 0.49 -2.18 | -0.01 0.01 -0.05 | 0.07 0.06 | -2.98 -2.83", "C3 | 2.34 -0.38 0.29 | 0.03 -0.01 0.03 | 0.07 0.06 | -2.97 -2.83", "Si2 | -2.37 -1.24 1.02 | -0.10 -0.15 0.00 | 0.25 0.29 | 2.20 1.87", "Si3 | 0.86 -1.36 1.05 | 0.09 -0.02 -0.03 | 0.29 0.29 | 2.01 1.87", "Si4 | -0.81 -0.38 -1.71 | 0.06 -0.02 -0.12 | 0.28 0.32 | 2.07 1.95", "Si5 | 2.42 -0.45 -1.65 | -0.09 0.04 0.07 | 0.01 0.01 | 2.87 2.87", "Si6 | 2.40 1.39 1.00 | -0.07 -0.01 -0.04 | 0.01 0.01 | 2.85 2.86", "Si7 | 0.79 2.33 -1.64 | 0.00 -0.06 0.06 | 0.01 0.01 | 2.87 2.87", "C4 | -2.27 -3.00 0.32 | -0.04 -0.10 -0.01 | 0.01 0.06 | -2.80 -2.83", "C5 | -3.87 -0.39 0.31 | 0.00 -0.01 0.00 | 0.05 0.06 | -2.85 -2.83"]}, "curves_in_HSE06": {"columns": "x | Q in u½Å | the cell's energy in eV above its own minimum, of Be_C(+2) | of Be_C(+1). Brackets mark a point that the curve leaves out, as one charge's electrons are changing their state there or before it, and a dash one that wasn't obtained.", "points": ["-0.49 | -2.96 | 2.486 | (3.837)", "-0.34 | -2.04 | 1.354 | 2.914", "-0.21 | -1.29 | 0.583 | 1.985", "-0.11 | -0.64 | 0.150 | 1.398", "0.00 | 0.00 | 0.000 | 1.064", "0.10 | 0.61 | 0.131 | 0.975", "0.20 | 1.22 | 0.465 | 1.071", "0.30 | 1.82 | 0.799 | 1.290", "0.40 | 2.43 | 1.030 | 1.536", "0.50 | 3.04 | 1.190 | 1.666", "0.60 | 3.65 | 1.250 | 1.550", "0.70 | 4.26 | 1.189 | 1.175", "0.80 | 4.86 | 1.049 | 0.664", "0.90 | 5.47 | 0.935 | 0.203", "1.00 | 6.08 | 1.003 | 0.000", "1.09 | 6.61 | (1.052) | 0.210", "1.14 | 6.96 | – | 0.628", "1.21 | 7.34 | – | 1.434", "1.27 | 7.71 | – | 2.642"]}, "host_crystal": {"primitive_cell_Å": ["3.0779 0.0000 0.0000", "-1.5390 2.6655 0.0000", "0.0000 0.0000 10.0772"], "supercell_matrix": [[0, 4, 0], [2, -1, -1], [-5, -2, 0]], "nearest_image_Å": 12.3, "means_over_directions_in_r²SCAN": {"optical_permittivity": 6.64, "static_permittivity": 10.0, "mean_longitudinal_optical_phonon_meV": 121}, "masses_of_one_band_and_valley_in_HSE06": {"electron": {"density_of_states": 0.35, "harmonic_mean": 0.34}, "hole": {"density_of_states": 1.6, "harmonic_mean": 0.68}}}, "notes_on_the_results": {"notes_with_values_in_HSE06_unless_they_name_another_method": ["This Be_C(+2) lies 0.27 eV above the lowest that was found at that charge, which has a net spin of 0 μB against this one's 2. The level between the two charges' lowest states is at 1.16 eV from the valence band's edge.", "In Be_C(+2), Be has left its site.", "Be_C(+1) is never the lowest charge (a negative U), by at least 0.02 eV: +2 and 0 are equal at 1.14 eV from the valence band's edge.", "One carrier changes the net spin by only 1 μB, so no single capture joins the two charges' lowest states.", "In HSE06, DD-r²SCAN, HISS and r²SCAN a curve has a hump between the minima, so the straight line is a poor path, and its barriers, phonon energies and cross-sections may be far off.", "In DD-r²SCAN, HISS and r²SCAN the carrier moves to other atoms on the way to the conduction band, and the curves follow it. Its first orbital might give a lower barrier.", "In r²SCAN the carrier changes its orbital on the defect between the minima. The curves keep to one orbital, so barriers beyond that change are less sure."]}, "run_times": ["HSE06 relaxation and search for lower electronic states in our DFT code, 4 runs (160 atoms): 22 to 58 s each on one H200.", "HSE06 in our DFT code: both charges' relaxations, the points of both curves, and the searches for lower electronic states (160 atoms): 289 s on one H200.", "HSE06 relaxation of the perfect supercell, and band edges in the primitive cell, in our DFT code (160 atoms): 12 s on one H200.", "HSE06 electron–phonon couplings with the band edges in our DFT code (160 atoms): 58 s on one H200.", "DD-r²SCAN in our DFT code: both charges' relaxations, the points of both curves, and the searches for lower electronic states (160 atoms): 354 s on one H200.", "DD-r²SCAN relaxation of the perfect supercell, and band edges in the primitive cell, in our DFT code (160 atoms): 15 s on one H100.", "HISS in our DFT code: both charges' relaxations, the points of both curves, and the searches for lower electronic states (160 atoms): 330 s on one H200.", "HISS relaxation of the perfect supercell, and band edges in the primitive cell, in our DFT code (160 atoms): 33 s on one H200.", "r²SCAN in our DFT code: both charges' relaxations, the points of both curves, and the searches for lower electronic states (160 atoms): 1,126 s on 32 vCPUs (AMD EPYC).", "r²SCAN relaxation of the perfect supercell, and band edges in the primitive cell, in our DFT code (160 atoms): 17 s on 32 vCPUs (AMD EPYC)."]}